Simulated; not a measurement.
{"formula": "AgCuZnSiTe4", "space_group": "I-4", "property": "point defect", "of": {"defect": "Cu on Zn's site"}, "method": {"name": "HSE06 supercell at one k-point, with the atoms held where r²SCAN+rVV10 left them after a search in PBEsol, and corrected for its size", "program": "VASP 6.6.1, with our DFT code for the band gap and the permittivities, and pydefect 0.10.1 for the correction", "known_error": "This sort of defect wasn't checked systematically, but donors' levels deeper than 0.1 eV were 0.3 eV from measured ones on average, and anion vacancies' 0.5 eV."}, "notes": ["Where Cu has a partly filled d or f shell, its levels are less sure, since its structures and spins come from semilocal functionals, and a hybrid too can misplace such a shell.", "Only the nearest neighbours are listed, so longer bonds may be left out.", "A shallow level's depth isn't the hybrid's own, since the model takes its mass and permittivity from the study in r²SCAN.", "The remaining notes are on the crystal's structure and ground state.", "The ground state's two gaps alone don't show whether spin–orbit coupling has inverted the bands.", "r²SCAN+rVV10 puts Cu's and Ag's filled d levels too high, so such a compound's gap is typically 0.6 to 1.1 eV too narrow, and can close.", "With spin–orbit coupling a gap in r²SCAN+rVV10 is usually too narrow, unless the bands are inverted, so it needn't be nearer the real one than the gap without."], "caution": "Some of these results are doubtful; see the notes after them.", "values": {"host_band_gap_eV": 0.98, "stable_charges": [0, -1], "transition_levels": [{"charges": "0/-1", "above_valence_band_eV": 0.04, "below_conduction_band_eV": 0.94, "kind": "shallow acceptor"}]}, "structure": {"cell": {"a": 6.038, "c": 12.176}, "sites": [["Ag", "2a", 0, 0, 0], ["Cu", "2b", 0, 0, 0.5], ["Zn", "2c", 0, 0.5, 0.25], ["Si", "2d", 0, 0.5, 0.75], ["Te", "8g", 0.228, 0.2461, 0.6266]], "relaxed_in": "r²SCAN+rVV10", "starting_structure": "a calculated one from the Open Quantum Materials Database"}, "ground_state": {"method": "r²SCAN+rVV10", "program": "our DFT code", "energy_above_hull_meV_per_atom": 28, "magnetic_order": "none"}, "notes_on_the_results": {"notes": ["Charges from +1 to −3 were calculated, in a supercell of 48 atoms whose images lie 11.3 Å apart. There, at one mean-value k-point, away from Γ, VASP relaxed 15 defect structures with PBEsol, and then, with r²SCAN+rVV10, the best at each charge that the defect held. A relaxation stops, often at its first step in the second functional, once it is predicted to gain under 4 meV more in the first or 8 meV in the second, and that gain is counted. One that runs out of steps may have up to 50 meV left. The size correction (after Kumagai and Oba) uses a static permittivity of 11.1 to 11.9 by axis, from our DFT code's perturbation theory with r²SCAN. That functional gives this crystal a direct gap of only 0.48 eV, so the permittivity is a rough one, from a coarse k-mesh that avoids the points of high symmetry.", "VASP then ran HSE06 on two of the defect's structures and on the perfect cell, with the atoms held. Those are the states that were stable in r²SCAN or might become so, with any other spin that lay lowest in PBEsol but that neither of the two could hold, and the hybrid hasn't tested any other charge. The valence-band top is the perfect cell's highest level, moved by r²SCAN's step from its k-point to the true top, and the gap of 1.0 eV is HSE06's by our DFT code. These values leave out spin–orbit coupling, which narrows the ground state's gap by 0.17 eV.", "As the Fermi level rises through the gap, the defect's charge goes from 0 to −1. (0/−1) is shallow: no deeper state of its hole was found, and a hydrogen-like model with a calculated band mass of 0.4 free-electron masses binds it by roughly 0.04 eV. No positive state was found to be stable in the gap.", "Counting from the valence-band top, the study from r²SCAN+rVV10's energies, in the same gap, has (0/−1) shallow, about 0.04 eV from the valence-band top by a hydrogen-like model.", "At a charge of −1, it has 4 Te at 2.60 Å, where Zn had 4 Te at 2.68 Å."]}, "run_times": {"this_property": ["Our DFT code, r²SCAN single point, 2 runs (8 atoms): 7 s (4×4×4 k-mesh) and 31 s (200 k-points) on 4 vCPUs (Intel Xeon).", "Our DFT code, r²SCAN single point with band energies, 3 runs (8 atoms): from 6 s (5×5×5 k-mesh, bands at 3 k-points) to 46 s (5×5×5 k-mesh, bands at 97 k-points) on 4 vCPUs, summing to 63 s.", "Our DFT code, HSE06 single point with band energies (8 atoms, 75 k-points, bands at 2 k-points): 2.1 min on 16 vCPUs (AMD EPYC).", "Our DFT code, HSE06 single point (8 atoms, 75 k-points): 58 s on 16 vCPUs (AMD EPYC).", "Our DFT code, r²SCAN DFPT permittivity and Born charges with their ground state (8 atoms, 4×4×4 k-mesh): 3.7 min on 16 vCPUs (AMD EPYC).", "Our DFT code, r²SCAN DFPT Γ-point phonons with their ground state (8 atoms, 4×4×4 k-mesh): 13 min on 16 vCPUs (AMD EPYC).", "pydefect, finite-size charge corrections, 17 runs: 2 to 4 s each on 4 vCPUs, summing to 44 s.", "Its runs, timed or not, include those on the perfect crystal, and the semilocal search for the defect's structures."]}}